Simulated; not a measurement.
{"formula": "C14H9F3N3", "space_group": "P-1", "property": "Bader charges", "method": {"name": "r²SCAN+rVV10, with Bader's analysis of the density", "program": "our DFT code", "known_error": "In our tests on over 100 crystals, our DFT code's and VASP's mean charges of an element differed by 0.01 e in the median, and by about 0.3 e at most, in perchlorates, where our DFT code's match a calculation with all the electrons."}, "notes": ["Sites are numbered by element in the order of the structure's list, and are given only where an element's atoms differ by 0.05 e or more.", "A Bader charge is not an oxidation state: in a salt it's usually smaller, and in an alloy it also counts how the atoms share the space.", "Our own script averages the atoms' charges, and gives any maximum of the density on a bond between two like atoms of a non-metal or metalloid to those atoms.", "The remaining notes are on the crystal's structure and ground state.", "r²SCAN+rVV10 can choose the wrong magnetic order, or give one to a crystal that really has none."], "caution": "The crystal's structure or ground state is in some doubt; see the notes after the results.", "values": {"mean_charges_e": {"C": 0.29, "H": 0.08, "N": -0.93, "F": -0.68}, "charges_of_unlike_sites_e": {"C1": -0.02, "C2": -0.02, "C3": -0.03, "C4": -0.02, "C5": -0.02, "C6": -0.04, "C7": -0.02, "C8": 0.31, "C9": -0.02, "C10": 0.49, "C11": 1.88, "C12": -0.01, "C13": 1.25, "C14": 0.36, "N1": -0.71, "N2": -0.85, "N3": -1.22}, "mean_basin_volumes_Å3": {"C": 9.9, "H": 6.4, "N": 13.4, "F": 15.2}}, "structure": {"cell": {"a": 8.222, "b": 8.344, "c": 9.46, "alpha": 81.01, "beta": 66.12, "gamma": 86.6}, "sites": [["C", "2i", -0.0033, 0.2483, 0.4443], ["C", "2i", 0.0349, 0.5158, 0.7257], ["C", "2i", 0.0929, 0.6099, 0.5791], ["C", "2i", 0.1131, 0.4376, 0.1511], ["C", "2i", 0.1385, 0.8337, 0.9521], ["C", "2i", 0.1459, 0.2007, 0.3225], ["C", "2i", 0.1727, 0.8568, 0.079], ["C", "2i", 0.2033, 0.2972, 0.1767], ["C", "2i", 0.2736, 0.7804, 0.8222], ["C", "2i", 0.3418, 0.8268, 0.0789], ["C", "2i", 0.4371, 0.2014, 0.6522], ["C", "2i", 0.4432, 0.7505, 0.8178], ["C", "2i", 0.4684, 0.2, 0.8], ["C", "2i", 0.479, 0.7753, 0.945], ["H", "2i", 0.0058, 0.8535, 0.9554], ["H", "2i", 0.0523, 0.826, 0.4421], ["H", "2i", 0.1046, 0.4061, 0.7454], ["H", "2i", 0.0694, 0.8956, 0.1822], ["H", "2i", 0.1595, 0.5086, 0.0359], ["H", "2i", 0.2083, 0.5735, 0.483], ["H", "2i", 0.2162, 0.0897, 0.3381], ["H", "2i", 0.2463, 0.7616, 0.7234], ["H", "2i", 0.4537, 0.2916, 0.2833], ["N", "2i", 0.3295, 0.2477, 0.9168], ["N", "2i", 0.355, 0.251, 0.0494], ["N", "2i", 0.371, 0.843, 0.2089], ["F", "2i", 0.2755, 0.1448, 0.6807], ["F", "2i", 0.4478, 0.3544, 0.5762], ["F", "2i", 0.4413, 0.8864, 0.4461]], "relaxed_in": "r²SCAN+rVV10", "starting_structure": "a measured one from the Crystallography Open Database"}, "ground_state": {"method": "r²SCAN+rVV10", "program": "our DFT code", "energy_above_hull_meV_per_atom": 354, "magnetic_order": "antiferromagnetic", "kind_of_order_is_decided_in_this_method": false}, "notes_on_the_results": {"notes": ["The basins leave out 3% of the cell, where the density is under 0.001 electrons per bohr³.", "The remaining notes are on the crystal's structure and ground state.", "The magnetic order is undecided, since the lowest states are too close to rank with confidence.", "The gap depends on the order: in r²SCAN+rVV10 and on the same k-points, another state, with a net moment of 1.0 μB per formula unit, has a gap that is 0.08 eV narrower.", "Where a spin is spread over several atoms, as here, the gap in r²SCAN+rVV10 was typically about half of HSE06's in our tests."]}, "run_times": {"this_property": ["Our DFT code, r²SCAN+rVV10 single point with Bader charges (116 atoms, 48 k-points, spin-polarised): 3.9 min on 16 vCPUs (AMD EPYC)."]}}